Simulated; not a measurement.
{"formula": "LaAg8Sn3", "space_group": "P3m1", "property": "electric field gradients and quadrupole couplings", "method": {"name": "r²SCAN", "program": "dft", "known_error": "In our tests on 74 crystals, 83 quadrupole couplings of various elements lay typically 10% from the measured ones, and within 25% four times in five, though small ones can be far off."}, "notes": ["The gradients are for atoms at rest. Vzz is the tensor's principal value of largest size. A coupling is the size of eQVzz/h, for the isotope's tabulated quadrupole moment Q (Stone, IAEA, INDC(NDS)-0833, 2021). A site's number counts its element's sites in the structure's order.", "Spin–orbit coupling is left out, which can move the gradients at and beside Sn. In our tests it moved some heavy elements' by next to nothing, and Bi's in Bi₂Se₃ by over half."], "structure": {"cell": {"a": 5.615, "c": 9.242}, "sites": [["La", "1a", 0, 0, 0], ["Ag", "1b", "1/3", "2/3", 0.0677], ["Ag", "1b", "1/3", "2/3", 0.5654], ["Ag", "3d", 0.1645, 0.8355, 0.3217], ["Ag", "3d", 0.5019, 0.4981, 0.8113], ["Sn", "1a", 0, 0, 0.618], ["Sn", "1c", "2/3", "1/3", 0.1422], ["Sn", "1c", "2/3", "1/3", 0.5185]], "relaxed_in": "r²SCAN", "starting_structure": "a calculated one from the Alexandria database"}, "values": {"sites": {"La": {"Vzz_1e21_V_per_m2": -2.28, "asymmetry": 0.0, "Vzz_axis": "along c (towards a neighbouring Sn)", "isotope": "139La", "quadrupole_coupling_size_MHz": 11.4, "highest_NQR_line_MHz": 2.44}, "Ag1": {"Vzz_1e21_V_per_m2": -8.85, "asymmetry": 0.0}, "Ag2": {"Vzz_1e21_V_per_m2": -6.18, "asymmetry": 0.0}, "Ag3": {"Vzz_1e21_V_per_m2": -8.38, "asymmetry": 0.05}, "Ag4": {"Vzz_1e21_V_per_m2": -8.53, "asymmetry": 0.53}, "Sn1": {"Vzz_1e21_V_per_m2": -8.22, "asymmetry": 0.0}, "Sn2": {"Vzz_1e21_V_per_m2": 12.3, "asymmetry": 0.0}, "Sn3": {"Vzz_1e21_V_per_m2": -0.58, "asymmetry": 0.0}}}, "ground_state": {"method": "r²SCAN", "program": "dft", "energy_above_hull_meV_per_atom": 149, "magnetic_order": "none"}, "notes_on_the_results": {"notes": ["At Ag1, Ag2, Ag3, Ag4, Sn1, Sn2 and Sn3, a coarser mesh of k-points may change the gradient by up to a quarter, or by 0.04 × 10²¹ V/m² where it is small."]}, "run_times": {"this_property": ["r²SCAN single point with electric field gradients (12 atoms, 972 k-points): 60 s on 16 vCPUs (Intel Xeon).", "r²SCAN single point with electric field gradients (12 atoms, 450 k-points): 1.9 min on 4 vCPUs (Intel Xeon).", "Together these used 23 vCPU-minutes."]}}